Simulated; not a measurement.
{"formula": "PaReAl2", "space_group": "P2_1/m", "property": "plasma frequency and Fermi velocity", "method": {"name": "r²SCAN", "program": "The DFT code and BoltzTraP2 26.3.1", "known_error": "In our tests on 28 metals, its plasma frequencies missed the measured ones by 13% in the median and were mostly too high, most of all in the magnets Fe and FeSn, at 1.7 and 2.6 times the measured."}, "notes": ["BoltzTraP2 interpolated the bands from 1050 irreducible k-points. The sums over the Fermi surface are at 300 K, without spin–orbit coupling. The plasma frequency is Drude's, unscreened. All electrons are taken to have one mean free path λ, which isn't calculated. Correlations that make electrons heavier are left out.", "In reality an actinide's 5f bands are much changed by spin–orbit coupling and by correlation, which are left out, so these figures are only a rough guide wherever those bands reach the Fermi level.", "The remaining notes are on the crystal's structure and ground state.", "Few compounds of Pa have been made, so a missing competing phase is likelier than usual.", "DFT can miss strong correlation in the 5f bands of protactinium, so the real states at the Fermi level may be quite different."], "values": {"plasma_frequency_eV": 2.32, "rms_fermi_velocity_1e5_m_per_s": 2.56, "resistivity_times_mean_free_path_1e-16_ohm_m2": 24.9, "lowest_plasma_frequency_eV": 1.94, "highest_plasma_frequency_eV": 2.59, "resistivity_times_mean_free_path_along_best_axis_1e-16_ohm_m2": 21.0, "resistivity_times_mean_free_path_along_worst_axis_1e-16_ohm_m2": 32.8}, "structure": {"cell": {"a": 4.453, "b": 6.977, "c": 5.067, "beta": 107.89}, "sites": [["Pa", "2e", 0.0333, 0.25, 0.1514], ["Re", "2e", 0.863, 0.25, 0.61], ["Al", "4f", 0.401, 0.0561, 0.7195]], "relaxed_in": "r²SCAN", "starting_structure": "a calculated one from the Open Quantum Materials Database"}, "ground_state": {"method": "r²SCAN", "program": "dft", "energy_above_hull_meV_per_atom": 6, "magnetic_order": "none"}, "notes_on_the_results": {"notes": ["The plasma frequency is 2.59 eV at 9° from c, 2.38 along b and 1.94 at 9° from the normal to the bc plane, with a root mean square of 2.32. On their own k-mesh, these sums have 0.59 states per eV and atom at the Fermi level.", "The resistivity times λ is 21.0 × 10⁻¹⁶ Ω m² at 13° from c, 23.6 along b and 32.8 at 13° from the normal to the bc plane, with a harmonic mean of 24.9."]}, "run_times": {"this_property": ["r²SCAN single point with band energies, 5 runs (8 atoms, 320 k-points): from 12 s (bands at 320 k-points) to 21 s (bands at 1,050 k-points) on 16 vCPUs (Intel Xeon), summing to 76 s.", "BoltzTraP2, band interpolation and Boltzmann transport, 3 runs (8 atoms): from 4 s (6 bands, 150 irreducible k-points) to 6 s (6 bands, 1,050 irreducible k-points) on 4 vCPUs (AMD EPYC), summing to 14 s.", "Together these used 21 vCPU-minutes."]}}